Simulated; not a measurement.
{"formula": "MoSiP3O11", "space_group": "R-3c", "property": "infrared spectrum", "method": {"name": "r²SCAN+U (U = 2.7 eV on Mo), from the harmonic vibrations at Γ and the Born charges, with those charges from Berry phases, and with the electronic permittivity in HSE06", "program": "dft", "known_error": "In our tests of r²SCAN on 200 measured infrared and Raman lines of 41 crystals, half of the frequencies were within 1.6% and nine in ten within 7%, soft ones worst, but no intensity was compared with a measurement; none of those tests was on a magnet."}, "notes": ["In our tests HSE06's electronic permittivity was 5% below the measured one in MnO, and 7 to 25% below PBEsol+U's in four oxides.", "By symmetry, the optical modes are 15A1g + 31Eg, seen in Raman spectra alone; 16A2u + 32Eu, seen in infrared spectra alone; and 16A1u + 16A2g, seen in neither.", "Only a few kinds of bond are examined in naming a mode's motion, so it may also stretch others.", "The lines are at their harmonic, transverse frequencies. Stability away from Γ wasn't calculated. Intensities are areas, averaged over directions and for a mole of the formula as it's written. A relative one has the largest as 100, and is null where symmetry forbids the line. Brackets give the direction of the field that is absorbed. Only the main shares of the kinetic energy are given.", "The remaining notes are on the crystal's structure and ground state.", "The gap in r²SCAN+U may be too narrow, but a U on Mo or W can also open a gap in a crystal that is really a metal.", "r²SCAN+U can choose the wrong magnetic order, or give one to a crystal that really has none."], "caution": "The crystal's structure or ground state is in some doubt; see the notes after the results.", "structure": {"cell": {"a": 8.463, "c": 40.173}, "sites": [["Mo", "12c", 0, 0, 0.1593], ["Si", "12c", 0, 0, 0.0395], ["P", "36f", 0.0044, 0.3007, 0.214], ["O", "6b", 0, 0, 0], ["O", "18e", 0.218, 0, 0.25], ["O", "36f", 0.0438, 0.1983, 0.553], ["O", "36f", 0.0736, 0.2228, 0.8728], ["O", "36f", 0.0945, 0.2329, 0.1905]], "relaxed_in": "r²SCAN+U (U = 2.7 eV on Mo)", "starting_structure": "a measured one from the Crystallography Open Database"}, "values": {"infrared_active_lines": 48, "strongest_line_cm-1": 973, "its_intensity_km_per_mol": 2638, "total_intensity_km_per_mol": 13700, "highest_polar_longitudinal_frequency_cm-1": 1308, "lines": [{"frequency_cm-1": 51, "symmetry": "Eu (⊥ c)", "relative_intensity": 0, "raman_active": false, "kinetic_energy": "O 52%, Mo 29%, P 18%"}, {"frequency_cm-1": 73, "symmetry": "Eg", "relative_intensity": null, "raman_active": true, "kinetic_energy": "O 74%, P 20%"}, {"frequency_cm-1": 76, "symmetry": "Eu (⊥ c)", "relative_intensity": 0, "raman_active": false, "kinetic_energy": "O 72%, P 21%"}, {"frequency_cm-1": 105, "symmetry": "Eg", "relative_intensity": null, "raman_active": true, "kinetic_energy": "O 67%, P 22%"}, {"frequency_cm-1": 116, "symmetry": "A1g", "relative_intensity": null, "raman_active": true, "kinetic_energy": "O 44%, Mo 37%, P 18%"}, {"frequency_cm-1": 121, "symmetry": "A1u", "relative_intensity": null, "raman_active": false, "kinetic_energy": "O 64%, Si 22%"}, {"frequency_cm-1": 122, "symmetry": "A2g", "relative_intensity": null, "raman_active": false, "kinetic_energy": "O 59%, Mo 39%"}, {"frequency_cm-1": 124, "symmetry": "A2u (∥ c)", "relative_intensity": 0, "raman_active": false, "kinetic_energy": "O 74%"}, {"frequency_cm-1": 128, "symmetry": "Eg", "relative_intensity": null, "raman_active": true, "kinetic_energy": "O 54%, P 22%, Mo 21%"}, {"frequency_cm-1": 134, "symmetry": "Eu (⊥ c)", "relative_intensity": 0, "raman_active": false, "kinetic_energy": "O 76%"}, {"frequency_cm-1": 136, "symmetry": "Eg", "relative_intensity": null, "raman_active": true, "kinetic_energy": "O 60%, Mo 29%"}, {"frequency_cm-1": 145, "symmetry": "A2g", "relative_intensity": null, "raman_active": false, "kinetic_energy": "O 66%, P 27%"}, {"frequency_cm-1": 152, "symmetry": "A1u", "relative_intensity": null, "raman_active": false, "kinetic_energy": "O 69%, P 16%"}, {"frequency_cm-1": 153, "symmetry": "Eu (⊥ c)", "relative_intensity": 0, "raman_active": false, "kinetic_energy": "O 82%"}, {"frequency_cm-1": 157, "symmetry": "A1g", "relative_intensity": null, "raman_active": true, "kinetic_energy": "O 77%, P 15%"}, {"frequency_cm-1": 157, "symmetry": "Eg", "relative_intensity": null, "raman_active": true, "kinetic_energy": "O 66%, P 21%"}, {"frequency_cm-1": 160, "symmetry": "A2u (∥ c)", "relative_intensity": 0, "raman_active": false, "kinetic_energy": "O 68%, P 18%"}, {"frequency_cm-1": 164, "symmetry": "A2g", "relative_intensity": null, "raman_active": false, "kinetic_energy": "O 64%, P 25%"}, {"frequency_cm-1": 173, "symmetry": "Eg", "relative_intensity": null, "raman_active": true, "kinetic_energy": "O 43%, Mo 42%"}, {"frequency_cm-1": 175, "symmetry": "Eu (⊥ c)", "relative_intensity": 1, "raman_active": false, "kinetic_energy": "O 87%"}, {"frequency_cm-1": 182, "symmetry": "Eu (⊥ c)", "relative_intensity": 0, "raman_active": false, "kinetic_energy": "O 78%, P 17%"}, {"frequency_cm-1": 187, "symmetry": "A1u", "relative_intensity": null, "raman_active": false, "kinetic_energy": "Mo 55%, O 33%"}, {"frequency_cm-1": 189, "symmetry": "Eg", "relative_intensity": null, "raman_active": true, "kinetic_energy": "O 72%"}, {"frequency_cm-1": 198, "symmetry": "Eu (⊥ c)", "relative_intensity": 0, "raman_active": false, "kinetic_energy": "O 67%, Mo 21%"}, {"frequency_cm-1": 203, "symmetry": "A2u (∥ c)", "relative_intensity": 0, "raman_active": false, "kinetic_energy": "O 72%"}, {"frequency_cm-1": 223, "symmetry": "Eu (⊥ c)", "relative_intensity": 0, "raman_active": false, "kinetic_energy": "O 54%, Mo 38%"}, {"frequency_cm-1": 232, "symmetry": "A1g", "relative_intensity": null, "raman_active": true, "kinetic_energy": "O 82%"}, {"frequency_cm-1": 235, "symmetry": "A1u", "relative_intensity": null, "raman_active": false, "kinetic_energy": "O 73%"}, {"frequency_cm-1": 238, "symmetry": "Eg", "relative_intensity": null, "raman_active": true, "kinetic_energy": "O 77%, P 18%"}, {"frequency_cm-1": 245, "symmetry": "A2u (∥ c)", "relative_intensity": 2, "raman_active": false, "kinetic_energy": "O 81%"}, {"frequency_cm-1": 248, "symmetry": "A2g", "relative_intensity": null, "raman_active": false, "kinetic_energy": "O 72%, P 28%"}, {"frequency_cm-1": 253, "symmetry": "Eu (⊥ c)", "relative_intensity": 0, "raman_active": false, "kinetic_energy": "O 82%, P 17%"}, {"frequency_cm-1": 253, "symmetry": "A2g", "relative_intensity": null, "raman_active": false, "kinetic_energy": "O 80%"}, {"frequency_cm-1": 256, "symmetry": "Eg", "relative_intensity": null, "raman_active": true, "kinetic_energy": "O 80%"}, {"frequency_cm-1": 260, "symmetry": "A1u", "relative_intensity": null, "raman_active": false, "kinetic_energy": "O 80%, P 16%"}, {"frequency_cm-1": 266, "symmetry": "A1g", "relative_intensity": null, "raman_active": true, "kinetic_energy": "O 51%, Mo 26%, P 23%"}, {"frequency_cm-1": 285, "symmetry": "Eu (⊥ c)", "relative_intensity": 0, "raman_active": false, "kinetic_energy": "O 93%"}, {"frequency_cm-1": 289, "symmetry": "Eu (⊥ c)", "relative_intensity": 11, "raman_active": false, "kinetic_energy": "O 54%, Mo 38%"}, {"frequency_cm-1": 296, "symmetry": "Eg", "relative_intensity": null, "raman_active": true, "kinetic_energy": "O 74%, Mo 20%"}, {"frequency_cm-1": 303, "symmetry": "A2u (∥ c)", "relative_intensity": 3, "raman_active": false, "kinetic_energy": "O 54%, Mo 35%"}, {"frequency_cm-1": 303, "symmetry": "A1g", "relative_intensity": null, "raman_active": true, "kinetic_energy": "O 94%"}, {"frequency_cm-1": 314, "symmetry": "A1u", "relative_intensity": null, "raman_active": false, "kinetic_energy": "O 90%"}, {"frequency_cm-1": 319, "symmetry": "Eg", "relative_intensity": null, "raman_active": true, "kinetic_energy": "O 70%"}, {"frequency_cm-1": 324, "symmetry": "A2g", "relative_intensity": null, "raman_active": false, "kinetic_energy": "O 68%, Mo 23%"}, {"frequency_cm-1": 327, "symmetry": "A2u (∥ c)", "relative_intensity": 0, "raman_active": false, "kinetic_energy": "O 83%"}, {"frequency_cm-1": 334, "symmetry": "Eg", "relative_intensity": null, "raman_active": true, "kinetic_energy": "O 72%"}, {"frequency_cm-1": 335, "symmetry": "Eu (⊥ c)", "relative_intensity": 0, "raman_active": false, "kinetic_energy": "O 76%, P 17%"}, {"frequency_cm-1": 347, "symmetry": "A2g", "relative_intensity": null, "raman_active": false, "kinetic_energy": "O 89%"}, {"frequency_cm-1": 348, "symmetry": "Eu (⊥ c)", "relative_intensity": 4, "raman_active": false, "kinetic_energy": "O 84%"}, {"frequency_cm-1": 353, "symmetry": "Eg", "relative_intensity": null, "raman_active": true, "kinetic_energy": "O 82%"}, {"frequency_cm-1": 371, "symmetry": "A1g", "relative_intensity": null, "raman_active": true, "kinetic_energy": "O 83%"}, {"frequency_cm-1": 373, "symmetry": "Eu (⊥ c)", "relative_intensity": 3, "raman_active": false, "kinetic_energy": "O 82%"}, {"frequency_cm-1": 391, "symmetry": "Eg", "relative_intensity": null, "raman_active": true, "kinetic_energy": "O 86%"}, {"frequency_cm-1": 400, "symmetry": "A1u", "relative_intensity": null, "raman_active": false, "kinetic_energy": "O 80%"}, {"frequency_cm-1": 401, "symmetry": "A2u (∥ c)", "relative_intensity": 7, "raman_active": false, "kinetic_energy": "O 56%, Si 19%"}, {"frequency_cm-1": 406, "symmetry": "A1g", "relative_intensity": null, "raman_active": true, "kinetic_energy": "O 84%"}, {"frequency_cm-1": 412, "symmetry": "Eu (⊥ c)", "relative_intensity": 0, "raman_active": false, "kinetic_energy": "O 85%"}, {"frequency_cm-1": 424, "symmetry": "Eu (⊥ c)", "relative_intensity": 3, "raman_active": false, "kinetic_energy": "O 70%, Si 19%"}, {"frequency_cm-1": 430, "symmetry": "Eg", "relative_intensity": null, "raman_active": true, "kinetic_energy": "O 63%, Si 20%"}, {"frequency_cm-1": 432, "symmetry": "Eu (⊥ c)", "relative_intensity": 18, "raman_active": false, "kinetic_energy": "O 68%, Si 20%"}, {"frequency_cm-1": 443, "symmetry": "Eg", "relative_intensity": null, "raman_active": true, "kinetic_energy": "O 66%, Si 17%"}, {"frequency_cm-1": 447, "symmetry": "Eu (⊥ c)", "relative_intensity": 6, "raman_active": false, "kinetic_energy": "O 86%"}, {"frequency_cm-1": 448, "symmetry": "A2u (∥ c)", "relative_intensity": 11, "raman_active": false, "kinetic_energy": "O 87%"}, {"frequency_cm-1": 449, "symmetry": "Eg", "relative_intensity": null, "raman_active": true, "kinetic_energy": "O 93%"}, {"frequency_cm-1": 458, "symmetry": "A2g", "relative_intensity": null, "raman_active": false, "kinetic_energy": "O 97%"}, {"frequency_cm-1": 463, "symmetry": "A1u", "relative_intensity": null, "raman_active": false, "kinetic_energy": "O 51%, P 19%, Si 15%"}, {"frequency_cm-1": 492, "symmetry": "A2u (∥ c)", "relative_intensity": 22, "raman_active": false, "kinetic_energy": "O 60%, P 38%"}, {"frequency_cm-1": 493, "symmetry": "A1g", "relative_intensity": null, "raman_active": true, "kinetic_energy": "O 91%"}, {"frequency_cm-1": 500, "symmetry": "Eg", "relative_intensity": null, "raman_active": true, "kinetic_energy": "O 61%, P 34%"}, {"frequency_cm-1": 503, "symmetry": "Eu (⊥ c)", "relative_intensity": 2, "raman_active": false, "kinetic_energy": "O 70%, P 27%"}, {"frequency_cm-1": 511, "symmetry": "A1u", "relative_intensity": null, "raman_active": false, "kinetic_energy": "O 90%"}, {"frequency_cm-1": 524, "symmetry": "A2g", "relative_intensity": null, "raman_active": false, "kinetic_energy": "O 67%, P 27%"}, {"frequency_cm-1": 526, "symmetry": "Eu (⊥ c)", "relative_intensity": 0, "raman_active": false, "kinetic_energy": "O 76%, P 18%"}, {"frequency_cm-1": 528, "symmetry": "Eg", "relative_intensity": null, "raman_active": true, "kinetic_energy": "O 77%, P 16%"}, {"frequency_cm-1": 563, "symmetry": "A2g", "relative_intensity": null, "raman_active": false, "kinetic_energy": "O 50%, P 34%, Si 15%"}, {"frequency_cm-1": 572, "symmetry": "A1g", "relative_intensity": null, "raman_active": true, "kinetic_energy": "O 59%, P 35%"}, {"frequency_cm-1": 572, "symmetry": "A1u", "relative_intensity": null, "raman_active": false, "kinetic_energy": "O 65%, P 34%"}, {"frequency_cm-1": 594, "symmetry": "Eg", "relative_intensity": null, "raman_active": true, "kinetic_energy": "O 70%, P 24%"}, {"frequency_cm-1": 595, "symmetry": "A2u (∥ c)", "relative_intensity": 2, "raman_active": false, "kinetic_energy": "O 76%, P 23%"}, {"frequency_cm-1": 599, "symmetry": "Eu (⊥ c)", "relative_intensity": 7, "raman_active": false, "kinetic_energy": "O 71%, P 22%"}, {"frequency_cm-1": 603, "symmetry": "Eg", "relative_intensity": null, "raman_active": true, "kinetic_energy": "O 75%, P 23%"}, {"frequency_cm-1": 608, "symmetry": "A1g", "relative_intensity": null, "raman_active": true, "kinetic_energy": "O 54%, P 25%, Si 18%"}, {"frequency_cm-1": 611, "symmetry": "Eu (⊥ c)", "relative_intensity": 6, "raman_active": false, "kinetic_energy": "O 74%, P 21%"}, {"frequency_cm-1": 617, "symmetry": "A2g", "relative_intensity": null, "raman_active": false, "kinetic_energy": "O 69%, P 26%"}, {"frequency_cm-1": 670, "symmetry": "A2u (∥ c)", "relative_intensity": 0, "raman_active": false, "kinetic_energy": "O 54%, P 34%"}, {"frequency_cm-1": 677, "symmetry": "A1u", "relative_intensity": null, "raman_active": false, "kinetic_energy": "O 62%, P 30%"}, {"frequency_cm-1": 702, "symmetry": "Eu (⊥ c)", "relative_intensity": 2, "raman_active": false, "kinetic_energy": "O 50%, P 39%"}, {"frequency_cm-1": 706, "symmetry": "Eg", "relative_intensity": null, "raman_active": true, "kinetic_energy": "O 50%, P 40%"}, {"frequency_cm-1": 760, "symmetry": "A1g", "relative_intensity": null, "raman_active": true, "kinetic_energy": "O 44%, P 31%, Si 24%"}, {"frequency_cm-1": 766, "symmetry": "Eg", "relative_intensity": null, "raman_active": true, "kinetic_energy": "O 33%, Si 33%, P 33%"}, {"frequency_cm-1": 769, "symmetry": "Eu (⊥ c)", "relative_intensity": 0, "raman_active": false, "kinetic_energy": "P 34%, O 33%, Si 33%"}, {"frequency_cm-1": 788, "symmetry": "A1u", "relative_intensity": null, "raman_active": false, "kinetic_energy": "P 51%, O 48%"}, {"frequency_cm-1": 790, "symmetry": "A2g", "relative_intensity": null, "raman_active": false, "kinetic_energy": "Si 66%, O 23%"}, {"frequency_cm-1": 817, "symmetry": "A1g", "relative_intensity": null, "raman_active": true, "kinetic_energy": "Si 40%, P 32%, O 28%"}, {"frequency_cm-1": 819, "symmetry": "Eg", "relative_intensity": null, "raman_active": true, "kinetic_energy": "P 49%, O 29%, Si 22%"}, {"frequency_cm-1": 822, "symmetry": "Eu (⊥ c)", "relative_intensity": 18, "raman_active": false, "kinetic_energy": "P 50%, O 29%, Si 21%"}, {"frequency_cm-1": 951, "symmetry": "Eg", "relative_intensity": null, "raman_active": true, "kinetic_energy": "O 81%", "motion": "stretches P–O"}, {"frequency_cm-1": 952, "symmetry": "Eu (⊥ c)", "relative_intensity": 12, "raman_active": false, "kinetic_energy": "O 81%", "motion": "stretches P–O"}, {"frequency_cm-1": 973, "symmetry": "A2u (∥ c)", "relative_intensity": 100, "raman_active": false, "kinetic_energy": "O 79%, P 20%", "motion": "stretches P–O"}, {"frequency_cm-1": 1049, "symmetry": "Eg", "relative_intensity": null, "raman_active": true, "kinetic_energy": "O 75%", "motion": "stretches P–O and Si–O"}, {"frequency_cm-1": 1051, "symmetry": "Eu (⊥ c)", "relative_intensity": 45, "raman_active": false, "kinetic_energy": "O 75%", "motion": "stretches P–O and Si–O"}, {"frequency_cm-1": 1057, "symmetry": "A2g", "relative_intensity": null, "raman_active": false, "kinetic_energy": "O 88%", "motion": "stretches P–O"}, {"frequency_cm-1": 1061, "symmetry": "Eg", "relative_intensity": null, "raman_active": true, "kinetic_energy": "O 72%, P 20%", "motion": "stretches P–O"}, {"frequency_cm-1": 1063, "symmetry": "Eu (⊥ c)", "relative_intensity": 79, "raman_active": false, "kinetic_energy": "O 73%, P 18%", "motion": "stretches P–O"}, {"frequency_cm-1": 1078, "symmetry": "A2u (∥ c)", "relative_intensity": 5, "raman_active": false, "kinetic_energy": "O 98%", "motion": "stretches P–O"}, {"frequency_cm-1": 1089, "symmetry": "A1u", "relative_intensity": null, "raman_active": false, "kinetic_energy": "O 79%, P 15%", "motion": "stretches P–O and Si–O"}, {"frequency_cm-1": 1099, "symmetry": "Eg", "relative_intensity": null, "raman_active": true, "kinetic_energy": "O 86%", "motion": "stretches P–O"}, {"frequency_cm-1": 1100, "symmetry": "A2u (∥ c)", "relative_intensity": 14, "raman_active": false, "kinetic_energy": "O 72%, P 25%", "motion": "stretches P–O"}, {"frequency_cm-1": 1101, "symmetry": "Eu (⊥ c)", "relative_intensity": 0, "raman_active": false, "kinetic_energy": "O 85%", "motion": "stretches P–O"}, {"frequency_cm-1": 1115, "symmetry": "A2g", "relative_intensity": null, "raman_active": false, "kinetic_energy": "O 84%", "motion": "stretches P–O and Si–O"}, {"frequency_cm-1": 1134, "symmetry": "A1g", "relative_intensity": null, "raman_active": true, "kinetic_energy": "O 83%", "motion": "stretches P–O and Si–O"}, {"frequency_cm-1": 1152, "symmetry": "A1u", "relative_intensity": null, "raman_active": false, "kinetic_energy": "O 78%, P 21%", "motion": "stretches P–O"}, {"frequency_cm-1": 1153, "symmetry": "Eg", "relative_intensity": null, "raman_active": true, "kinetic_energy": "O 74%, P 22%", "motion": "stretches P–O"}, {"frequency_cm-1": 1154, "symmetry": "Eu (⊥ c)", "relative_intensity": 9, "raman_active": false, "kinetic_energy": "O 73%, P 23%", "motion": "stretches P–O"}, {"frequency_cm-1": 1186, "symmetry": "A1g", "relative_intensity": null, "raman_active": true, "kinetic_energy": "O 63%, P 37%", "motion": "stretches P–O"}, {"frequency_cm-1": 1193, "symmetry": "A2g", "relative_intensity": null, "raman_active": false, "kinetic_energy": "O 60%, P 40%", "motion": "stretches P–O"}, {"frequency_cm-1": 1213, "symmetry": "Eu (⊥ c)", "relative_intensity": 76, "raman_active": false, "kinetic_energy": "O 59%, P 41%", "motion": "stretches P–O"}, {"frequency_cm-1": 1214, "symmetry": "Eu (⊥ c)", "relative_intensity": 29, "raman_active": false, "kinetic_energy": "O 58%, P 42%", "motion": "stretches P–O"}, {"frequency_cm-1": 1218, "symmetry": "Eg", "relative_intensity": null, "raman_active": true, "kinetic_energy": "O 59%, P 41%", "motion": "stretches P–O"}, {"frequency_cm-1": 1220, "symmetry": "Eg", "relative_intensity": null, "raman_active": true, "kinetic_energy": "O 59%, P 41%", "motion": "stretches P–O"}, {"frequency_cm-1": 1220, "symmetry": "A1g", "relative_intensity": null, "raman_active": true, "kinetic_energy": "O 63%, P 37%", "motion": "stretches P–O"}, {"frequency_cm-1": 1231, "symmetry": "A2g", "relative_intensity": null, "raman_active": false, "kinetic_energy": "O 63%, P 37%", "motion": "stretches P–O"}, {"frequency_cm-1": 1259, "symmetry": "A2u (∥ c)", "relative_intensity": 21, "raman_active": false, "kinetic_energy": "O 81%", "motion": "stretches Si–O"}, {"frequency_cm-1": 1286, "symmetry": "A1u", "relative_intensity": null, "raman_active": false, "kinetic_energy": "O 76%", "motion": "stretches Si–O"}, {"frequency_cm-1": 1308, "symmetry": "A2u (∥ c)", "relative_intensity": 0, "raman_active": false, "kinetic_energy": "O 61%, P 39%", "motion": "stretches P–O"}, {"frequency_cm-1": 1309, "symmetry": "A1u", "relative_intensity": null, "raman_active": false, "kinetic_energy": "O 61%, P 38%", "motion": "stretches P–O"}]}, "ground_state": {"method": "r²SCAN+U", "program": "dft", "energy_above_hull_meV_per_atom": 0, "magnetic_order": "antiferromagnetic", "kind_of_order_is_decided_in_this_method": false}, "notes_on_the_results": {"notes": ["The Born charges, as means over directions and each element's atoms, are 3.52 for Mo, 3.56 for Si, 3.86 for P and −1.69 for O. A line's dipole needn't follow from the mean Born charges, since their principal values run from −3.46 to −0.88 for O.", "The remaining notes are on the crystal's structure and ground state.", "The magnetic order is undecided, since the lowest states are too close to rank with confidence.", "The gap depends on the order: in r²SCAN+U and on the same k-points, another state, with a net moment of 1.5 μB per formula unit, has a gap that is 0.11 eV narrower."]}, "run_times": {"this_property": ["r²SCAN+U finite-difference Γ-point phonons with their ground state (64 atoms, 16 k-points, spin-polarised): 34 min on 16 vCPUs (AMD EPYC).", "r²SCAN+U single point with Berry-phase polarisation, 33 runs (64 atoms, 3×3×3 k-mesh, spin-polarised): 34 to 81 s each on 16 vCPUs (AMD EPYC), summing to 34 min.", "HSE06 single point (64 atoms, 4 k-points, spin-polarised): 53 s on 16 vCPUs (AMD EPYC).", "HSE06 DFPT permittivity and Born charges with their ground state (64 atoms, 4 k-points, further k-points of its own for the field's response, spin-polarised): 7.7 min on 32 vCPUs (AMD EPYC).", "Together these used 22 vCPU-hours."]}}